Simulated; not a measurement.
{"formula": "Ba2Sr3Ca3", "space_group": "R32", "property": "electric field gradients and quadrupole couplings", "method": {"name": "r²SCAN", "program": "dft", "known_error": "In our tests on 74 crystals, 83 quadrupole couplings of various elements lay typically 10% from the measured ones, and within 25% four times in five, though small ones can be far off."}, "notes": ["The gradients are for atoms at rest. Vzz is the tensor's principal value of largest size. A coupling is the size of eQVzz/h, for the isotope's tabulated quadrupole moment Q (Stone, IAEA, INDC(NDS)-0833, 2021)."], "caution": "Some of these results are doubtful; see the notes after them.", "structure": {"cell": {"a": 11.359, "c": 11.941}, "sites": [["Ba", "6c", 0, 0, 0.2983], ["Sr", "9d", 0.7466, 0, 0], ["Ca", "9e", 0.3079, 0, 0.5]], "relaxed_in": "r²SCAN", "starting_structure": "a calculated one from the Alexandria database"}, "values": {"sites": {"Ba": {"Vzz_1e21_V_per_m2": -1.05, "asymmetry": 0.66, "Vzz_axis": "along c", "isotope": "137Ba", "quadrupole_coupling_size_MHz": 6.0, "highest_NQR_line_MHz": 3.21}, "Sr": {"Vzz_1e21_V_per_m2": 1.73, "asymmetry": 0.3, "isotope": "87Sr", "quadrupole_coupling_size_MHz": 12.7, "highest_NQR_line_MHz": 2.11}, "Ca": {"Vzz_1e21_V_per_m2": 1.0, "asymmetry": 0.57, "isotope": "43Ca", "quadrupole_coupling_size_MHz": 0.99, "highest_NQR_line_MHz": 0.205}}}, "ground_state": {"method": "r²SCAN", "program": "dft", "energy_above_hull_meV_per_atom": 58, "magnetic_order": "none", "kind_of_order_is_decided_in_this_method": false}, "notes_on_the_results": {"notes": ["At Ba, a coarser mesh of k-points changes the gradient by 5%.", "At Sr and Ca, a coarser mesh of k-points may change the gradient by up to a quarter, or by 0.04 × 10²¹ V/m² where it is small.", "The remaining notes are on the crystal's structure and ground state.", "Another structure of this formula, one from Alexandria in space group Pmmm, lies 16 meV per atom below the crystal.", "No moments are counted, by the atomic spheres and the net moment, but the run that gives the ground state's energy is spin-polarised, which the real crystal may not be. Its spin density's absolute value adds up to 0.53 μB per atom. Other results here may be for a state without spin. A rougher run with a net moment of 1 μB held in the primitive cell lay 11.0 meV per atom lower, so a state with moments probably lies lower.", "In its magnetic order, a distortion strains the crystal by up to 0.8% and shifts atoms by up to 0.08 Å, which is averaged out in the structure that is given."]}, "run_times": {"this_property": ["r²SCAN single point with electric field gradients, 2 runs (16 atoms): 26 s (120 k-points) and 40 s (216 k-points) on 16 vCPUs (AMD EPYC)."]}}